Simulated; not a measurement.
{"formula": "AuU(PO4)2", "space_group": "C2/m", "property": "Bader charges", "method": {"name": "r²SCAN+U (U = 1 eV on uranium), with Bader's analysis of the density", "program": "our DFT code", "known_error": "In our tests on over 100 crystals, our DFT code's and VASP's mean charges of an element differed by 0.01 e in the median, and by about 0.3 e at most, in perchlorates, where our DFT code's match a calculation with all the electrons."}, "notes": ["A Bader charge is not an oxidation state: in a salt it's usually smaller, and in an alloy it also counts how the atoms share the space.", "Our own script averages the atoms' charges, and gives any maximum of the density on a bond between two like atoms of a non-metal or metalloid to those atoms.", "The values leave out spin–orbit coupling.", "The remaining notes are on the crystal's structure and ground state.", "The ground state's moments on uranium are the spins alone, without the orbital moments that spin–orbit coupling brings. The real moments on uranium, and their order, may be quite different, or they may vanish.", "In our tests on UO₂, CeO₂ and CeF₃, the gap in r²SCAN+U was about 1 to 3 eV too narrow (against the measured gaps in Chen and Kaltsoyannis, J. Phys. Chem. C 126, 11426, 2022; Lukens et al., Chemical Science, 2023; and Itoh et al., Journal of Luminescence, 2009).", "With spin–orbit coupling a gap in r²SCAN+U is usually too narrow, so it needn't be nearer the real one than the gap without.", "r²SCAN+U can choose the wrong magnetic order, or give one to a crystal that really has none."], "caution": "The crystal's structure or ground state is in some doubt; see the notes after the results.", "structure": {"cell": {"a": 9.405, "b": 5.584, "c": 8.459, "beta": 105.36}, "sites": [["Au", "2a", 0, 0, 0], ["U", "2c", 0, 0, 0.5], ["P", "4i", 0.2936, 0, 0.287], ["O", "4i", 0.1853, 0, 0.3972], ["O", "4i", 0.2176, 0, 0.107], ["O", "8j", 0.106, 0.2772, 0.6657]], "relaxed_in": "r²SCAN+U (U = 1 eV on uranium)", "starting_structure": "a calculated one from the Alexandria database"}, "values": {"mean_charges_e": {"Au": 0.55, "U": 3.07, "P": 3.89, "O": -1.42}, "mean_basin_volumes_Å3": {"Au": 32.7, "U": 15.6, "P": 2.9, "O": 17.1}}, "ground_state": {"method": "r²SCAN+U", "program": "our DFT code", "energy_above_hull_meV_per_atom": 39, "magnetic_order": "antiferromagnetic", "kind_of_order_is_decided_in_this_method": false}, "notes_on_the_results": {"notes": ["The basins leave out 11% of the cell, where the density is under 0.001 electrons per bohr³.", "The remaining notes are on the crystal's structure and ground state.", "The magnetic order is undecided, since the lowest states are too close to rank with confidence.", "The gap depends on the order: in r²SCAN+U and on the same k-points, another state, with a net moment of 1.0 μB per formula unit, has a gap that is 0.08 eV narrower."]}, "run_times": {"this_property": ["Our DFT code, r²SCAN+U single point with Bader charges (24 atoms, 96 k-points, spin-polarised): 1.9 min on 16 vCPUs (Intel Xeon)."]}}